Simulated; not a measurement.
{"material": "P4₂/mnm TaO₂(100) on Fm-3m NdSb(100)", "family": "joints between two conductors", "design": {"substrate": "NdSb", "film": "TaO2", "fit": 1}, "method": "One abrupt interface between two stoichiometric slabs in vacuum, at 0 K, with the film strained to the substrate. Indices are on the axes of each space group's standard setting. Each crystal was relaxed beforehand in r²SCAN+rVV10 in VASP. The learned potential PET-MAD ranked its faces and endings, and with D3 chose the arrangement, and but for magnetic metals and some other magnets set the film's thinning and inner displacements and each slab's far face, which DFT holds as they are. r²SCAN+rVV10 in our DFT code (PAW, 480 eV, dipole correction) relaxed up to 6 Å on each side of the interface, and the same atoms of each slab alone, for up to three pairs of endings. The values are those of the pair with the highest work of separation less the cost of its two cuts, which is the potential's less what the bare slabs gain in DFT.", "check_against_measurements": {"summary": "The works were compared with published values for 30 pairs. The 6 pairs of solid elements, whose values rest on estimated surface energies, were 0.27 J/m² off (root mean square), but the 24 of a metal on a carbide, nitride or boride, mostly measured as liquid drops and then raised by 28% (the median by which the solid metals' calculated surface energies exceed their liquids' measured surface tensions), were 1.3 J/m² too high on average, and their differences hardly beat predicting none (1.15 against 1.26 J/m²). The work functions of 41 faces, nearly all of elements, were 0.31 eV off, and 0.11 eV too low on average. Works between other compounds, and the distance, are unchecked. About a fifth of the library was added after this comparison: most of its magnets, ordered alloys and semimetals, every crystal of over 24 atoms, and those with Pr, Nd or a noble gas.", "properties": {"work of separation": {"bar": "missed, with an error in a change of 1.18 J/m², against a bar of 0.45 and 1.44 for predicting no change", "least_change_taken_as_resolved": "1.45 J/m²"}, "contact potential": {"bar": "missed, with an error in a change of 0.41 eV, against a bar of 0.30 and 0.82 for predicting no change", "least_change_taken_as_resolved": "0.45 eV"}}}, "warnings": ["The 4f electrons of Nd are held in the core, as for a trivalent atom, by pslibrary's PAW files with an added f projector that was set by agreement with VASP.", "Nothing tests how far the two crystals would react in time, or whether this interface could be grown. Other faces, endings or oxygen contents can give very different values."], "caution": "Some of these results are doubtful; see the notes after them.", "substrate": {"formula": "NdSb", "space_group": "Fm-3m", "lattice_lengths_A": [6.386, 6.386, 6.386], "face": "(100)", "cells_in_the_ending": 1, "outer_planes_before_relaxing": "NdSb, NdSb at 3.2 Å", "on_the_relaxed_bare_face": "each element's outermost atom lies at a depth of 0.0 Å for Sb and 0.2 Å for Nd", "bare_work_function_eV": 3.98}, "film": {"formula": "TaO2", "space_group": "P4_2/mnm", "lattice_lengths_A": [4.948, 4.948, 2.853], "face": "(100)", "cells_in_the_ending": 1, "outer_planes_before_relaxing": "O, Ta at 1.1 Å, O at 2.1 Å, O at 2.5 Å", "on_the_relaxed_bare_face": "each element's outermost atom lies at a depth of 0.0 Å for O and 1.3 Å for Ta", "note": "The lattice lengths are the unstrained crystal's, and the bare levels the strained film's.", "bare_work_function_eV": 4.25}, "fit": "11 cells of TaO₂(100) on 8 of NdSb(100), with [013] along [01-3], in 163.1 Å² and 229 atoms; the film is strained by +4.2% and +0.8% in the plane and −3.9% along its normal", "values": {"work_of_separation_J_per_m2": 0.95, "shortest_distance_across_A": 2.26, "contact_potential_eV": 0.27}, "standard_errors": {}, "definitions": {"work_of_separation_J_per_m2": "The energy to part the interface into two relaxed slabs, with the film still strained.", "shortest_distance_across_A": "The shortest distance between an atom of the substrate and one of the film.", "contact_potential_eV": "The film's work function less the substrate's, on the bare faces that join."}, "search": ["the learned potential PET-MAD, with D3's dispersion, relaxed 32 placings, and has a work of separation of 0.92 J/m² for this one", "NdSb ends, before relaxing and in one cell of its face, in NdSb, NdSb at 3.2 Å", "TaO₂ ends, before relaxing and in one cell of its face, in O, Ta at 1.1 Å, O at 2.1 Å, O at 2.5 Å", "the potential has no spin, and was given La in place of Nd"], "other_endings": [], "bonding": "shortest distance across 2.26 Å (O–Nd, the film's atom first); contacts within 1.17 times their covalent radii and 0.7 Å of both atoms' shortest: O–Nd 6.1 per nm² at 2.26–2.49 Å, Ta–Sb 4.9 per nm² at 2.90–3.41 Å", "structure": {"cell_A": [[4.516, 9.032, 0.0], [-13.548, 9.032, 0.0], [0.0, 0.0, 38.4]], "symbols": "Nd Sb Nd Sb Nd Sb Nd Sb Nd Sb Nd Sb Nd Sb Nd Sb Nd Sb Nd Sb Nd Sb Nd Sb Nd Sb Nd Sb Nd Sb Nd Sb Nd Sb Nd Sb Nd Sb Nd Sb Nd Sb Nd Sb Nd Sb Nd Sb Nd Sb Nd Sb Nd Sb Nd Sb Nd Sb Nd Sb Nd Sb Nd Sb O Ta O O Ta O O Ta O O Ta O O Ta O O Ta O O Ta O O Ta O O Ta O O Ta O O Ta O O Ta O O Ta O O Ta O O Ta O O Ta O O Ta O O Ta O O Ta O O Ta O O Ta O O Ta O O Ta O O Ta O O Ta O O Ta O O Ta O O Ta O O Ta O O Ta O O Ta O O Ta O O Ta O O Ta O O Ta O O Ta O O Ta O O Ta O O Ta O O Ta O O Ta O O Ta O O Ta O O Ta O O Ta O O Ta O O Ta O O Ta O O Ta O O Ta O O Ta O O Ta O O Ta O O Ta O O Ta O", "substrate_atoms": 64, "positions_from_the_learned_potential_A": [[-6.77, 11.31, 7.53], [-9.04, 9.05, 7.37], [-9.03, 9.04, 10.69], [-6.78, 11.3, 10.71], [-6.79, 11.3, 13.94], [-9.04, 8.99, 14.03], [-9.05, 9.04, 17.52], [-6.84, 11.35, 17.12], [-6.77, 15.82, 7.53], [-9.04, 13.56, 7.37], [-9.03, 13.56, 10.69], [-6.78, 15.82, 10.71], [-6.78, 15.78, 13.93], [-9.05, 13.56, 14.05], [-9.3, 13.38, 17.39], [-7.01, 15.46, 18.14], [-2.26, 6.79, 7.53], [-4.52, 4.53, 7.37], [-4.52, 4.53, 10.69], [-2.26, 6.79, 10.71], [-2.25, 6.8, 13.87], [-4.5, 4.58, 14.02], [-4.36, 4.7, 17.34], [-1.96, 6.88, 18.13], [-2.26, 11.31, 7.53], [-4.52, 9.05, 7.37], [-4.52, 9.04, 10.69], [-2.26, 11.3, 10.71], [-2.22, 11.32, 14.0], [-4.48, 9.05, 13.96], [-4.38, 9.19, 17.19], [-2.03, 11.3, 17.43], [-6.77, 6.79, 7.53], [-4.52, 13.56, 7.37], [-4.52, 13.56, 10.69], [-6.78, 6.79, 10.71], [-6.77, 6.79, 14.01], [-4.5, 13.56, 14.07], [-4.41, 13.44, 17.43], [-6.73, 6.91, 17.42], [-11.29, 11.31, 7.53], [-0.0, 0.02, 7.37], [-0.0, 0.01, 10.69], [-11.29, 11.3, 10.71], [-11.28, 11.24, 13.95], [-9.05, 18.01, 13.91], [4.36, 9.0, 17.14], [-11.39, 11.08, 17.18], [2.26, 6.79, 7.53], [-0.0, 4.53, 7.37], [-0.0, 4.53, 10.69], [2.25, 6.79, 10.71], [2.26, 6.75, 13.93], [0.01, 4.54, 13.89], [-0.0, 4.41, 17.05], [2.08, 6.72, 17.71], [-2.26, 2.28, 7.53], [-0.0, 9.05, 7.37], [-0.0, 9.04, 10.69], [-2.26, 2.27, 10.71], [-2.26, 2.28, 13.85], [0.0, 9.01, 13.9], [0.12, 9.14, 17.07], [-2.31, 2.39, 16.94], [-5.34, 6.93, 31.03], [-3.89, 7.42, 29.83], [-7.32, 9.7, 29.08], [-4.73, 8.57, 28.57], [-6.57, 8.64, 27.5], [-5.95, 10.37, 26.52], [-5.71, 7.45, 26.17], [-3.91, 7.43, 25.12], [-7.43, 9.88, 24.09], [-4.84, 8.58, 23.84], [-6.48, 8.75, 22.69], [-5.91, 10.38, 21.5], [-5.79, 7.57, 21.19], [-3.8, 7.35, 20.31], [-7.92, 9.98, 19.62], [-8.22, 11.03, 31.03], [-6.77, 11.52, 29.83], [-10.19, 13.8, 29.08], [-7.61, 12.67, 28.57], [-9.44, 12.74, 27.5], [-8.82, 14.47, 26.52], [-8.59, 11.56, 26.17], [-6.78, 11.54, 25.12], [-10.32, 14.0, 24.09], [-7.69, 12.77, 23.71], [-9.51, 12.8, 22.64], [-8.78, 14.52, 21.72], [-8.51, 11.83, 21.13], [-6.77, 11.5, 20.08], [-10.09, 13.75, 19.6], [-7.8, 5.28, 31.03], [-6.35, 5.77, 29.83], [-9.78, 8.06, 29.08], [-7.2, 6.92, 28.57], [-9.03, 7.0, 27.5], [-8.41, 8.73, 26.52], [-8.18, 5.81, 26.17], [-6.37, 5.79, 25.12], [-9.93, 8.25, 24.12], [-7.27, 7.04, 23.73], [-9.21, 6.96, 22.73], [-8.48, 8.8, 21.98], [-8.1, 6.14, 21.32], [-6.36, 5.93, 20.17], [-10.09, 8.81, 19.62], [-10.68, 9.39, 31.03], [-9.23, 9.88, 29.83], [0.89, 3.13, 29.08], [-10.07, 11.03, 28.57], [-11.9, 11.1, 27.5], [-11.29, 12.83, 26.52], [-11.05, 9.92, 26.17], [-9.25, 9.9, 25.12], [0.77, 3.31, 24.13], [-10.03, 11.15, 23.86], [-11.72, 11.31, 22.76], [-11.42, 12.99, 21.68], [-11.38, 10.01, 21.31], [-9.4, 10.07, 20.92], [0.37, 3.77, 19.4], [-0.0, 4.46, 31.03], [1.45, 4.95, 29.83], [-1.98, 7.23, 29.08], [0.6, 6.1, 28.57], [-1.23, 6.17, 27.5], [-0.61, 7.91, 26.52], [-0.38, 4.99, 26.17], [1.43, 4.97, 25.12], [-2.12, 7.39, 24.12], [0.56, 6.15, 23.79], [-1.19, 6.32, 22.68], [-0.72, 7.96, 21.53], [-0.38, 5.1, 21.32], [1.62, 5.17, 20.22], [-3.79, 9.08, 19.36], [-2.88, 8.57, 31.03], [-1.43, 9.06, 29.83], [-4.86, 11.34, 29.08], [-2.27, 10.21, 28.57], [-4.1, 10.28, 27.5], [-3.49, 12.01, 26.52], [-3.25, 9.1, 26.17], [-1.45, 9.07, 25.12], [-4.98, 11.51, 24.11], [-2.32, 10.35, 23.8], [-4.23, 10.2, 22.73], [-3.51, 12.02, 21.9], [-3.19, 9.02, 21.61], [-1.79, 9.14, 20.1], [-5.06, 12.21, 19.5], [-5.75, 12.67, 31.03], [-4.3, 13.16, 29.83], [-7.73, 15.44, 29.08], [-5.14, 14.31, 28.57], [-6.98, 14.38, 27.5], [-6.36, 16.12, 26.52], [-6.12, 13.2, 26.17], [-4.32, 13.18, 25.12], [-7.83, 15.58, 24.14], [-5.18, 14.39, 23.88], [-6.93, 14.5, 22.68], [-6.47, 16.22, 21.66], [-6.37, 13.14, 21.31], [-4.43, 13.38, 20.96], [-9.12, 17.55, 19.36], [-8.63, 16.78, 31.03], [-11.69, 8.24, 29.83], [-1.57, 1.49, 29.08], [-12.53, 9.39, 28.57], [3.7, 9.46, 27.5], [-0.2, 2.16, 26.52], [-9.0, 17.31, 26.17], [-11.71, 8.25, 25.12], [-1.67, 1.62, 24.19], [-12.49, 9.63, 23.81], [3.81, 9.3, 22.99], [-0.15, 2.08, 21.95], [-8.99, 17.19, 21.67], [-11.91, 8.3, 20.27], [-1.82, 1.82, 19.83], [-2.47, 2.82, 31.03], [-1.02, 3.31, 29.83], [-4.45, 5.59, 29.08], [-1.86, 4.46, 28.57], [-3.69, 4.53, 27.5], [-3.08, 6.26, 26.52], [-2.84, 3.35, 26.17], [-1.04, 3.33, 25.12], [-4.56, 5.77, 24.1], [-1.94, 4.52, 23.67], [-3.87, 4.54, 22.69], [-3.04, 6.24, 21.75], [-2.87, 3.51, 21.22], [-0.93, 3.25, 20.7], [-4.57, 5.55, 19.57], [2.46, 6.1, 31.03], [-9.64, 15.63, 29.83], [0.48, 8.88, 29.08], [3.07, 7.74, 28.57], [1.23, 7.82, 27.5], [1.85, 9.55, 26.52], [2.09, 6.63, 26.17], [-9.66, 15.64, 25.12], [0.35, 9.08, 24.08], [2.83, 7.81, 23.81], [0.99, 7.78, 22.69], [1.92, 9.53, 21.96], [2.06, 6.82, 21.27], [-9.59, 15.68, 20.19], [0.2, 9.45, 19.5], [-0.42, 10.21, 31.03], [1.03, 10.7, 29.83], [-2.39, 12.98, 29.08], [0.19, 11.85, 28.57], [-1.64, 11.92, 27.5], [-5.54, 4.62, 26.52], [-0.79, 10.74, 26.17], [1.02, 10.72, 25.12], [-2.53, 13.15, 24.11], [-4.32, 2.9, 23.84], [-1.54, 12.02, 22.73], [-5.69, 4.71, 21.67], [-1.01, 10.79, 21.24], [0.99, 10.64, 20.74], [-3.1, 13.64, 19.52]], "relaxed_positions_A": [[-6.77, 11.31, 7.53], [-9.04, 9.05, 7.37], [-9.03, 9.04, 10.69], [-6.78, 11.3, 10.71], [-6.79, 11.31, 13.85], [-9.05, 8.99, 13.95], [-9.01, 9.08, 17.32], [-6.82, 11.38, 16.96], [-6.77, 15.82, 7.53], [-9.04, 13.56, 7.37], [-9.03, 13.56, 10.69], [-6.78, 15.82, 10.71], [-6.8, 15.79, 13.89], [-9.06, 13.55, 13.93], [-9.3, 13.4, 17.17], [-7.0, 15.47, 17.88], [-2.26, 6.79, 7.53], [-4.52, 4.53, 7.37], [-4.52, 4.53, 10.69], [-2.26, 6.79, 10.71], [-2.24, 6.83, 13.85], [-4.5, 4.6, 13.89], [-4.33, 4.7, 17.1], [-1.98, 6.85, 17.77], [-2.26, 11.31, 7.53], [-4.52, 9.05, 7.37], [-4.52, 9.04, 10.69], [-2.26, 11.3, 10.71], [-2.22, 11.34, 13.9], [-4.49, 9.07, 13.84], [-4.35, 9.28, 16.98], [-2.05, 11.4, 17.14], [-6.77, 6.79, 7.53], [-4.52, 13.56, 7.37], [-4.52, 13.56, 10.69], [-6.78, 6.79, 10.71], [-6.77, 6.81, 13.94], [-4.51, 13.59, 13.96], [-4.4, 13.5, 17.25], [-6.64, 6.99, 17.25], [-11.29, 11.31, 7.53], [-0.0, 0.02, 7.37], [-0.0, 0.01, 10.69], [-11.29, 11.3, 10.71], [-11.29, 11.24, 13.87], [-9.05, 18.02, 13.83], [4.32, 9.02, 16.97], [-11.4, 11.1, 17.02], [2.26, 6.79, 7.53], [-0.0, 4.53, 7.37], [-0.0, 4.53, 10.69], [2.25, 6.79, 10.71], [2.24, 6.76, 13.9], [-0.01, 4.54, 13.8], [-0.01, 4.41, 16.89], [2.07, 6.72, 17.38], [-2.26, 2.28, 7.53], [-0.0, 9.05, 7.37], [-0.0, 9.04, 10.69], [-2.26, 2.27, 10.71], [-2.27, 2.29, 13.77], [0.01, 9.04, 13.83], [0.1, 9.19, 17.0], [-2.28, 2.38, 16.85], [-5.36, 6.91, 30.83], [-3.91, 7.4, 29.64], [-7.34, 9.68, 28.89], [-4.75, 8.55, 28.38], [-6.59, 8.62, 27.31], [-5.97, 10.35, 26.33], [-5.73, 7.44, 25.98], [-3.93, 7.41, 24.93], [-7.46, 9.84, 23.91], [-4.85, 8.56, 23.66], [-6.5, 8.72, 22.53], [-5.9, 10.35, 21.28], [-5.78, 7.55, 21.0], [-3.86, 7.26, 20.05], [-7.92, 9.98, 19.38], [-8.23, 11.01, 30.83], [-6.78, 11.5, 29.64], [-10.21, 13.78, 28.89], [-7.63, 12.65, 28.38], [-9.46, 12.72, 27.31], [-8.84, 14.46, 26.33], [-8.61, 11.54, 25.98], [-6.8, 11.52, 24.93], [-10.34, 13.96, 23.9], [-7.67, 12.67, 23.53], [-9.51, 12.75, 22.43], [-8.79, 14.53, 21.47], [-8.48, 11.84, 20.88], [-6.73, 11.45, 19.91], [-10.17, 13.74, 19.37], [-7.82, 5.26, 30.83], [-6.37, 5.76, 29.64], [-9.8, 8.04, 28.89], [-7.22, 6.9, 28.38], [-9.05, 6.98, 27.31], [-8.43, 8.71, 26.33], [-8.19, 5.79, 25.98], [-6.39, 5.77, 24.93], [-9.93, 8.2, 23.95], [-7.21, 7.02, 23.57], [-9.24, 6.93, 22.51], [-8.51, 8.82, 21.75], [-8.06, 6.13, 21.15], [-6.34, 5.92, 19.97], [-10.17, 8.93, 19.34], [-10.7, 9.37, 30.83], [-9.25, 9.86, 29.64], [0.87, 3.11, 28.89], [-10.09, 11.01, 28.38], [-11.92, 11.08, 27.31], [-11.3, 12.81, 26.33], [-11.07, 9.9, 25.98], [-9.27, 9.88, 24.93], [0.77, 3.3, 23.94], [-9.97, 11.13, 23.69], [-11.68, 11.31, 22.55], [-11.44, 12.99, 21.44], [-11.34, 9.89, 21.22], [-9.41, 10.09, 20.72], [0.4, 3.7, 19.17], [-0.02, 4.44, 30.83], [1.43, 4.93, 29.64], [-2.0, 7.22, 28.89], [0.58, 6.08, 28.38], [-1.25, 6.16, 27.31], [-0.63, 7.89, 26.33], [-0.39, 4.97, 25.98], [1.41, 4.95, 24.93], [-2.15, 7.36, 23.92], [0.52, 6.11, 23.59], [-1.23, 6.24, 22.46], [-0.77, 7.88, 21.27], [-0.4, 5.05, 21.1], [1.59, 5.15, 20.0], [-3.7, 8.99, 19.12], [-2.9, 8.55, 30.83], [-1.45, 9.04, 29.64], [-4.88, 11.32, 28.89], [-2.29, 10.19, 28.38], [-4.12, 10.26, 27.31], [-3.5, 11.99, 26.33], [-3.27, 9.08, 25.98], [-1.47, 9.06, 24.93], [-4.96, 11.47, 23.95], [-2.32, 10.29, 23.62], [-4.23, 10.16, 22.54], [-3.55, 12.03, 21.71], [-3.25, 8.96, 21.4], [-1.79, 9.07, 19.94], [-5.08, 12.27, 19.27], [-5.77, 12.65, 30.83], [-4.32, 13.14, 29.64], [-7.75, 15.43, 28.89], [-5.16, 14.29, 28.38], [-7.0, 14.37, 27.31], [-6.38, 16.1, 26.33], [-6.14, 13.18, 25.98], [-4.34, 13.16, 24.93], [-7.75, 15.45, 23.99], [-5.1, 14.34, 23.66], [-6.89, 14.5, 22.48], [-6.48, 16.18, 21.38], [-6.37, 13.09, 21.12], [-4.44, 13.4, 20.79], [-9.12, 17.47, 19.18], [-8.65, 16.76, 30.83], [-11.71, 8.22, 29.64], [-1.59, 1.47, 28.89], [-12.55, 9.37, 28.38], [3.68, 9.44, 27.31], [-0.22, 2.14, 26.33], [-9.02, 17.29, 25.98], [-11.73, 8.23, 24.93], [-1.65, 1.55, 24.0], [-12.38, 9.67, 23.67], [3.91, 9.15, 22.99], [-0.11, 2.02, 21.76], [-9.01, 17.19, 21.51], [-11.92, 8.29, 20.07], [-1.9, 1.83, 19.63], [-2.49, 2.8, 30.83], [-1.04, 3.29, 29.64], [-4.46, 5.57, 28.89], [-1.88, 4.44, 28.38], [-3.71, 4.51, 27.31], [-3.09, 6.24, 26.33], [-2.86, 3.33, 25.98], [-1.06, 3.31, 24.93], [-4.59, 5.75, 23.9], [-1.92, 4.48, 23.53], [-3.91, 4.47, 22.46], [-3.08, 6.22, 21.5], [-2.75, 3.54, 21.1], [-0.88, 3.13, 20.49], [-4.59, 5.39, 19.34], [2.44, 6.09, 30.83], [-9.66, 15.61, 29.64], [0.46, 8.86, 28.89], [3.05, 7.73, 28.38], [1.21, 7.8, 27.31], [1.83, 9.53, 26.33], [2.07, 6.61, 25.98], [-9.68, 15.62, 24.93], [0.33, 9.03, 23.92], [2.74, 7.72, 23.61], [0.93, 7.75, 22.48], [1.7, 9.58, 21.79], [2.07, 6.81, 21.07], [-9.61, 15.65, 20.07], [0.11, 9.55, 19.31], [-0.43, 10.19, 30.83], [1.02, 10.68, 29.64], [-2.41, 12.96, 28.89], [0.17, 11.83, 28.38], [-1.66, 11.9, 27.31], [-5.56, 4.6, 26.33], [-0.81, 10.72, 25.98], [1.0, 10.7, 24.93], [-2.5, 13.12, 23.97], [-4.3, 2.88, 23.7], [-1.51, 12.0, 22.51], [-5.76, 4.68, 21.45], [-1.16, 10.65, 21.08], [0.86, 10.79, 20.68], [-3.16, 13.72, 19.28]], "largest_force_eV_per_A": 0.057}, "notes_on_the_results": {"warnings": ["NdSb has few states at its Fermi level, which its faces, strain or doping can therefore move, and it's calculated without spin–orbit coupling.", "The joined cell has rearranged, moving an atom of O in TaO₂ by 2.2 Å, and another search could end elsewhere.", "Alone, the slab of TaO₂ has rearranged, moving an atom of O by 1.3 Å. Its bare levels are that slab's, and the work is measured against it."]}, "run_times": ["structure search with the learned potential PET-MAD and D3 (229 atoms): 970 s on 16 vCPUs (AMD EPYC).", "r²SCAN+rVV10 relaxation of a slab in our DFT code, 4 runs (64 to 229 atoms): 165 to 3,581 s each on 16 vCPUs (AMD EPYC).", "r²SCAN+rVV10 single point of a slab in our DFT code, 2 runs (165 to 229 atoms): 407 to 645 s each on 60 vCPUs (Intel Xeon).", "r²SCAN+rVV10 single point of a slab in our DFT code (64 atoms): 109 s on 16 vCPUs (AMD EPYC)."]}